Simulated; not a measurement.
{"formula": "Sn3F8", "space_group": "P2_1/c", "property": "band gap", "method": {"name": "HSE06, without phonons or spin–orbit coupling, but for the values that name the coupling", "program": "dft", "known_error": "In our tests on ten ionic halides to which it gave 4 to 6 eV, HSE06 was 1.1 to 2.6 eV narrower than the measured band gap."}, "notes": ["HSE06's band edges were sought on its k-mesh, at points where the ground state's bands lie at or near their edges, and where its own levels pointed to a narrower gap. So a place that symmetry doesn't fix is usually taken from those bands, and is only rough.", "The change that spin–orbit coupling makes to the gap is from HSE06 made self-consistent with it.", "Coordinates of k are in the reciprocal axes of the conventional cell."], "values": {"band_gap_eV": 4.5, "gap_type": "indirect", "valence_top_at": "near k = (0.25, 0, −0.69)", "conduction_bottom_at": "near k = (0, 0.33, 0)", "least_direct_gap_eV": 4.65, "least_direct_gap_at": "near k = (0, 0.25, 0)", "band_gap_with_spin_orbit_eV": 4.49, "least_direct_gap_with_spin_orbit_eV": 4.64}, "structure": {"cell": {"a": 5.044, "b": 5.278, "c": 13.371, "beta": 112.07}, "sites": [["Sn", "2a", 0, 0, 0], ["Sn", "4e", 0.3165, 0.0501, 0.3326], ["F", "4e", 0.086, 0.1115, 0.753], ["F", "4e", 0.1114, 0.1813, 0.4458], ["F", "4e", 0.2696, 0.6917, 0.4551], ["F", "4e", 0.3052, 0.0408, 0.1441]], "relaxed_in": "r²SCAN+rVV10", "starting_structure": "a calculated one from the Materials Project"}, "ground_state": {"method": "r²SCAN+rVV10", "program": "dft", "energy_above_hull_meV_per_atom": 0, "band_gap_eV": 3.76, "band_gap_with_spin_orbit_eV": 3.75, "magnetic_order": "none"}, "run_times": {"this_property": ["HSE06 single point with band energies, 2 runs (22 atoms, 18 k-points): 18 s (bands at 4 k-points) and 21 s (bands at 2 k-points) on 16 vCPUs (AMD EPYC).", "HSE06+SOC single point with band energies (22 atoms, 18 k-points, bands at 2 k-points): 1.8 min on 32 vCPUs (AMD EPYC).", "Together these used 66 vCPU-minutes."]}}